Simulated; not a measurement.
{"formula": "C6H3O2NCl2", "space_group": "P-1", "property": "Bader charges", "method": {"name": "r²SCAN+rVV10, with Bader's analysis of the density", "program": "our DFT code", "known_error": "In our tests on over 100 crystals, our DFT code's and VASP's mean charges of an element differed by 0.01 e in the median, and by about 0.3 e at most, in perchlorates, where our DFT code's match a calculation with all the electrons."}, "notes": ["Sites are numbered by element in the order of the structure's list, and are given only where an element's atoms differ by 0.05 e or more.", "A Bader charge is not an oxidation state: in a salt it's usually smaller, and in an alloy it also counts how the atoms share the space.", "Our own script averages the atoms' charges, and gives any maximum of the density on a bond between two like atoms of a non-metal or metalloid to those atoms.", "The remaining notes are on the crystal's structure and ground state.", "Another structure of this formula may hold other molecules, as an isomer does, and then isn't a form of the same compound.", "In a crystal of molecules, the gap in r²SCAN+rVV10 was typically 35 to 45% narrower than by G₀W₀ in our tests."], "structure": {"cell": {"a": 7.087, "b": 7.193, "c": 8.155, "alpha": 71.31, "beta": 70.85, "gamma": 64.14}, "sites": [["C", "2i", 0.061, 0.2397, 0.1057], ["C", "2i", 0.0948, 0.7313, 0.1282], ["C", "2i", 0.102, 0.2503, 0.7536], ["C", "2i", 0.114, 0.734, 0.9534], ["C", "2i", 0.2563, 0.2206, 0.9859], ["C", "2i", 0.28, 0.2277, 0.8078], ["H", "2i", 0.0455, 0.2333, 0.2439], ["H", "2i", 0.2287, 0.7136, 0.1757], ["H", "2i", 0.3931, 0.2007, 0.0308], ["O", "2i", 0.0035, 0.1697, 0.5517], ["O", "2i", 0.2236, 0.3357, 0.4498], ["N", "2i", 0.1119, 0.2513, 0.5717], ["Cl", "2i", 0.3592, 0.7052, 0.8054], ["Cl", "2i", 0.4706, 0.8074, 0.3305]], "relaxed_in": "r²SCAN+rVV10", "starting_structure": "a measured one from the Crystallography Open Database"}, "values": {"mean_charges_e": {"C": 0.09, "H": 0.13, "O": -0.47, "N": 0.38, "Cl": -0.19}, "charges_of_unlike_sites_e": {"C1": 0.02, "C2": 0.06, "C3": 0.27, "C4": 0.07, "C5": 0.03, "C6": 0.11}, "mean_basin_volumes_Å3": {"C": 9.7, "H": 5.8, "O": 15.8, "N": 6.8, "Cl": 28.9}}, "ground_state": {"method": "r²SCAN+rVV10", "program": "our DFT code", "energy_above_hull_meV_per_atom": 467, "magnetic_order": "none"}, "notes_on_the_results": {"notes": ["The remaining notes are on the crystal's structure and ground state.", "Another structure of this formula, a measured one (COD 4512760) in space group C2/c, lies 220 meV per atom below the crystal."]}, "run_times": {"this_property": ["Our DFT code, r²SCAN+rVV10 single point with Bader charges (28 atoms, 144 k-points): 32 s on 16 vCPUs (Intel Xeon)."]}}